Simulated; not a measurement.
{"formula": "Sr2CuF8", "space_group": "C2/m", "property": "lattice thermal conductivity", "of": {"temperature_K": 300}, "method": {"name": "harmonic phonons by finite displacements in r²SCAN", "program": "Our DFT code for the forces and phonopy 4.13 for the interpolation, with our own scripts for the force constants and sums", "known_error": "In our tests of r²SCAN, 11 of 136 crystals with a measured structure had an imaginary mode, and in 7 crystals whose lowest mode was at 20i to 73i cm⁻¹, VASP's lay within 9 cm⁻¹ of it."}, "notes": ["The electrons are smeared by 0.15 eV, which weakens any anomaly that comes from the Fermi surface.", "The k-points can move a metal's low modes far: in our tests a denser mesh raised one by half in one metal, and made a large imaginary one real in another.", "The spectrum is that of this magnetic state, and weak moments that the real metal lacks could hide an instability.", "Wavevectors q are in the reciprocal axes of the conventional cell.", "The remaining notes are on the crystal's structure and ground state.", "Without a U, r²SCAN can turn an insulating oxide or halide with moments into a metal.", "r²SCAN can give a metal moments that are too large, or that the real one lacks, and can choose the wrong order."], "caution": "Some of these results are doubtful; see the notes after them.", "values": {"conductivity_W_per_m_K": null}, "structure": {"cell": {"a": 13.956, "b": 4.323, "c": 9.891, "beta": 110.67}, "sites": [["Sr", "4i", 0.1605, 0, 0.0772], ["Sr", "4i", 0.1737, 0, 0.5925], ["Cu", "4i", 0.4932, 0, 0.7538], ["F", "4i", 0.0005, 0, 0.4022], ["F", "4i", 0.0059, 0, 0.1657], ["F", "4i", 0.2294, 0, 0.3622], ["F", "4i", 0.2291, 0, 0.874], ["F", "4i", 0.3849, 0, 0.8084], ["F", "4i", 0.3984, 0, 0.3007], ["F", "4i", 0.3998, 0, 0.5771], ["F", "4i", 0.4169, 0, 0.0676]], "relaxed_in": "r²SCAN", "starting_structure": "a calculated one from the Alexandria database"}, "ground_state": {"method": "r²SCAN", "program": "our DFT code", "energy_above_hull_meV_per_atom": 70, "magnetic_order": "ferromagnetic", "kind_of_order_is_decided_in_this_method": false}, "notes_on_the_results": {"notes": ["No conductivity was calculated, since the Boltzmann equation needs every phonon to be real.", "The imaginary modes weren't calculated again with more k-points, although too few can make one where the bands are steep.", "There are imaginary modes at 5 of the 6 wavevectors that were calculated. The lowest calculated mode is 129i cm⁻¹ at q = (1/2, 1/2, 0). It has 70% of its kinetic energy on F and 30% on Cu. F moves furthest. So in r²SCAN the crystal would distort at 0 K, but that functional can invent such a mode in a magnetic metal. In our test it gave a stable ferromagnet (hcp Co) a mode of about 250i cm⁻¹ in two codes, where PBEsol has a real one at 266 cm⁻¹.", "The remaining notes are on the crystal's structure and ground state.", "The crystal's relaxation began in space group Immm with 11 atoms in the primitive cell, and didn't keep that symmetry.", "The magnetic order is undecided, since the lowest states are too close to rank with confidence.", "The ground state's Fermi level lies about 0.3 eV below a gap of about 0.5 eV, with 1 hole between them for every 22 atoms."]}, "run_times": {"this_property": ["Our DFT code, r²SCAN single point, 179 runs (spin-polarised): from 28 s (22 atoms, 168 k-points) to 5.3 min (44 atoms, 84 k-points) on 16 vCPUs, summing to 5.0 h.", "phonopy, phonon spectrum and thermal properties from given force constants (22 atoms): 3 s on 4 vCPUs (AMD EPYC).", "phonopy, phonon density of states from given force constants (22 atoms): 2 s on 4 vCPUs (AMD EPYC).", "Together these used 80 vCPU-hours."]}}